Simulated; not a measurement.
{"formula": "HfW3Fe8", "space_group": "P3m1", "property": "relaxed structure and formation energy", "method": {"name": "r²SCAN", "program": "dft", "known_error": "On magnetic metals in our tests, it missed measured formation enthalpies by 0.08 eV per atom and volumes by 2% on average. Its competing phases and elements may have used any of our builds. Put on one zero, their energies agreed within 0.13 meV per atom in nine of ten, but about one magnetic run in fifty ended in another state."}, "notes": ["A learned potential took the relaxation's first steps, and DFT finished it. No distortion of lower symmetry was looked for, except any that an order of spins or orbitals brings, so the crystal may be unstable against one.", "The values with spin–orbit coupling rest on a further run, with no atom moved and the spins started along c. All the others leave it out.", "The hull is built from a list of measured and predicted phases of these elements, in the same method. Most of those were relaxed by a learned potential and then loosely by DFT, which in a few left the potential's cell as it was.", "In our tests the cohesive energies of 22 transition metals missed by 0.4 eV per atom on average, and a compound carries its elements' errors in proportion.", "The states at the Fermi level are averaged over about 0.1 eV.", "A label such as W1 counts that element's sites, in the structure's order.", "The formation energy is relative to hcp Hf, bcc W and ferromagnetic bcc Fe.", "Our list of phases has no other structure of this formula, so none was compared.", "r²SCAN puts the magnetic metals Cr, Fe and Co too low in energy beside many of their compounds, so one that has been made can seem unstable, most of all where that element is among its competing phases. In our tests, the formation energies of CoSb, Co₂P, Zr₂Co, HfCo₂, FeGe, FeSi and Cr₃Si lay about 0.1 to 0.2 eV per atom above measured ones, but those of Pt's alloys with Cr or Fe (CrPt₃, FePt, FePt₃ and Fe₃Pt) lay about as far below.", "r²SCAN can give a metal moments that are too large, or that the real one lacks, and can choose the wrong order."], "values": {"formation_energy_eV_per_atom": 0.07, "energy_above_hull_meV_per_atom": 136, "cohesive_energy_eV_per_atom": 5.56, "band_gap_eV": 0.0, "states_at_fermi_level_per_eV_per_atom": 0.85, "unenhanced_sommerfeld_coefficient_mJ_per_K2_per_mol_of_atoms": 2.01, "density_g_per_cm3": 12.25, "volume_Å3_per_atom": 13.29, "magnetic_order": "ferromagnetic", "kind_of_order_is_decided_in_this_method": true, "net_moment_μB_per_formula_unit": 19.68, "formation_energy_with_spin_orbit_eV_per_atom": 0.073, "band_gap_with_spin_orbit_eV": 0.0, "states_at_fermi_level_with_spin_orbit_per_eV_per_atom": 0.84, "dimensions_of_bonding": 3, "is_polar": true, "nearest_neighbours_Å": {"Fe–Fe": 2.38, "W–Fe": 2.71, "Hf–Fe": 2.84}, "neighbours": {"Hf": "12 Fe at 2.84 Å and 4 W (3 at 2.99 and 1 at 3.07 Å)", "W1": "12 Fe (3 at 2.71, 3 at 2.82 and 6 at 2.88 Å), 3 W at 2.92 Å and 1 Hf at 3.07 Å", "W2": "12 Fe (3 at 2.78, 3 at 2.83 and 6 at 2.84 Å) and 4 W (1 at 2.90 and 3 at 2.92 Å)", "W3": "12 Fe (6 at 2.80, 3 at 2.85 and 3 at 2.91 Å), 1 W at 2.90 Å and 3 Hf at 2.99 Å", "Fe1": "6 Fe (3 at 2.41 and 3 at 2.42 Å) and 6 W (3 at 2.82 and 3 at 2.83 Å) [icosahedron]", "Fe2": "6 Fe (3 at 2.43 and 3 at 2.46 Å), 3 Hf at 2.84 Å and 3 W at 2.85 Å [icosahedron]", "Fe3": "6 Fe (2 at 2.38, 1 at 2.41 and 3 at 2.46 Å), 4 W (1 at 2.78, 2 at 2.88 and 1 at 2.91 Å) and 2 Hf at 2.84 Å [icosahedron]", "Fe4": "6 Fe at 2.38 to 2.45 Å, 5 W (1 at 2.71, 2 at 2.80 and 2 at 2.84 Å) and 1 Hf at 2.84 Å [icosahedron]"}, "lowest_mixture_of_other_formulas": [{"formula": "HfFe5", "space_group": "F-43m", "share_of_atoms": 0.5, "formation_energy_eV_per_atom": -0.133, "structure_is_by_analogy": true}, {"formula": "Fe", "share_of_atoms": 0.25}, {"formula": "W", "share_of_atoms": 0.25}], "energy_above_that_mixture_meV_per_atom": 136}, "structure": {"cell": {"a": 4.833, "c": 7.883}, "sites": [["Hf", "1a", 0, 0, 0], ["W", "1a", 0, 0, 0.3889], ["W", "1b", "1/3", "2/3", 0.4969], ["W", "1b", "1/3", "2/3", 0.8646], ["Fe", "1c", "2/3", "1/3", 0.4366], ["Fe", "1c", "2/3", "1/3", 0.9352], ["Fe", "3d", 0.4972, 0.5028, 0.1897], ["Fe", "3d", 0.8356, 0.1644, 0.6851]], "relaxed_in": "r²SCAN", "before_relaxation": {"source": "a calculated one from the Alexandria database", "space_group": "P3m1", "cell": {"a": 4.741, "c": 7.831}, "sites": [["Hf", "1a", 0, 0, 0], ["W", "1a", 0, 0, 0.3786], ["W", "1b", "1/3", "2/3", 0.4936], ["W", "1b", "1/3", "2/3", 0.8492], ["Fe", "1c", "2/3", "1/3", 0.4352], ["Fe", "1c", "2/3", "1/3", 0.9339], ["Fe", "3d", 0.4966, 0.5034, 0.1863], ["Fe", "3d", 0.8355, 0.1645, 0.6827]]}}, "run_times": {"relaxation_and_ground_state": ["The learned potential PET-OMat, first guess at the structure, which DFT may not use (12 atoms): 8 s on 4 vCPUs (AMD EPYC).", "r²SCAN single point, 10 runs (12 atoms): from 16 s (75 k-points, spin-polarised) to 48 s (320 k-points, spin-polarised, light settings) on 4 vCPUs, summing to 4.8 min.", "r²SCAN single point, 16 runs (spin-polarised): from 12 s (12 atoms, 384 k-points, light settings) to 71 s (12 atoms, 320 k-points, light settings) on 16 vCPUs (AMD EPYC), summing to 8.8 min.", "r²SCAN relaxation, 4 runs (spin-polarised, 6 steps): from 25 s (12 atoms, 288 k-points) to 41 s (24 atoms, 144 k-points) on 16 vCPUs (AMD EPYC), summing to 2.0 min.", "r²SCAN single point with band energies (12 atoms, 800 k-points, bands at 190 k-points, spin-polarised): 59 s on 16 vCPUs (AMD EPYC).", "r²SCAN single point with density of states (12 atoms, 144 k-points, 1,152-point k-mesh for the density of states, spin-polarised): 26 s on 16 vCPUs (AMD EPYC).", "r²SCAN+SOC single point with density of states (12 atoms, 144 k-points, 1,152-point k-mesh for the density of states): 74 s on 16 vCPUs (AMD EPYC).", "Together these used 3.9 vCPU-hours."]}}